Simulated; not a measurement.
{"formula": "Y3MnNi8", "space_group": "R3m", "property": "magnetocrystalline anisotropy and orbital moments", "method": {"name": "r²SCAN with spin–orbit coupling, in the projected form, by second variation, summed by tetrahedra", "program": "dft", "known_error": "On 20 ferromagnetic metals in our tests, given their measured structures and orders, it had the measured easy direction for 16 and the anisotropy constant within a factor of two for 10, but another order can reverse its sign. r²SCAN has no unique form for spins that can tilt. On 60 random magnets with small cells, in the DFT code but with smearing, older PAW data and coarser k-meshes, the spin–orbit part in its multicollinear form, which we trust less, differed from the projected form's by a median of 21%, and had the other sign for 6. In the projected form, second variation came within 10% of self-consistent runs for 56 of the 58 of those that had both."}, "notes": ["The anisotropy is for 0 K, and includes the dipolar energy. We haven't tested the orbital moments against measurements.", "An element's sites are numbered as they come in the structure.", "The remaining notes are on the crystal's structure and ground state.", "r²SCAN can give a metal moments that are too large, or that the real one lacks, and can choose the wrong order."], "caution": "Some of these results are doubtful; see the notes after them.", "values": {"anisotropy_constant_MJ_per_m3": -0.009, "anisotropy_energy_meV_per_magnetic_atom": -0.0097, "easy_plane_at_right_angles_to": "c", "direction_is_clear_of_the_k_point_error": false, "spin_magnetisation_T": 0.37, "orbital_moments_μB": {"spins along c": {"Y1": -0.004, "Y2": -0.003, "Mn": 0.01, "Ni1": 0.03, "Ni2": 0.012, "Ni3": 0.013, "Ni4": 0.017}, "spins along a": {"Y1": -0.002, "Y2": -0.001, "Mn": 0.011, "Ni1": 0.025, "Ni2": 0.008, "Ni3": 0.014, "Ni4": 0.017}}}, "structure": {"cell": {"a": 4.951, "c": 24.34}, "sites": [["Y", "3a", 0, 0, 0], ["Y", "3a", 0, 0, 0.1284], ["Y", "3a", 0, 0, 0.5129], ["Mn", "3a", 0, 0, 0.6346], ["Ni", "3a", 0, 0, 0.3171], ["Ni", "3a", 0, 0, 0.8175], ["Ni", "9b", 0.1681, 0.8319, 0.3993], ["Ni", "9b", 0.168, 0.832, 0.9025]], "relaxed_in": "r²SCAN", "starting_structure": "a calculated one from the Alexandria database"}, "ground_state": {"method": "r²SCAN", "program": "dft", "energy_above_hull_meV_per_atom": 14, "magnetic_order": "ferromagnetic"}, "notes_on_the_results": {"notes": ["Spin–orbit coupling is added to the collinear state by second variation. In r²SCAN the spin moments within atomic spheres are Y1 −0.06, Y2 −0.07, Y3 −0.05, Mn 4.12, Ni1 0.38, Ni2 0.15, Ni3 0.21, Ni4 0.27 μB. The magnetic atoms are taken to be those of Mn.", "The spins come out lying in the plane at right angles to c. Along c they cost 0.0097 meV per magnetic atom more, so K = −0.0090 MJ/m³, to within about 0.0290 from the k-points and how they are summed. K is too near its error, so which direction is easier isn't settled.", "In meV per magnetic atom, the energy along a less that along c is made of +0.023 from spin–orbit coupling in second variation with smearing, +0.004 from removing the smearing and −0.037 from the dipolar fields between the atoms (without a sample's shape). Half the change in each element's spin–orbit energy is Y +0.012, Mn +0.008, Ni +0.001. That splits what two elements cause together equally between them, and would add up to the first part if second order were exact.", "Orbital moments are means over a site's atoms, projected on orthogonalised (Löwdin) atomic orbitals, in second variation, and positive where parallel to the atom's spin.", "The anisotropy field 2|K|/M would be 0.062 T, but no field, magnetic hardness or energy product is given as a value, since K's sign isn't settled.", "The dipolar part is summed over the spin density of the run without spin–orbit coupling. It leaves out each atom's field on itself, taking an atom to be all the points that lie nearest to it. With touching spheres as the atoms, it would be −0.0375 meV per magnetic atom, in place of −0.0373.", "In its projected form, r²SCAN sees the spin density only along the direction that is being tested, so a tilt of the spins away from that direction has no exchange field.", "The finest k-mesh has 2,048 points. The directions' energies are summed on it by tetrahedra, which have no smearing but converge more slowly with the k-mesh. The density, the spin and orbital moments and the elements' shares have a Gaussian smearing of 0.1 eV. The PAW data and the cutoff, of 528 eV, are the defaults of the DFT code."]}, "run_times": {"this_property": ["r²SCAN single point (12 atoms, 256 k-points, spin-polarised): 54 s on 4 vCPUs (Intel Xeon).", "NumPy and SciPy, dipolar sum over the spin density: 8 s on 4 vCPUs (Intel Xeon).", "r²SCAN single point with force-theorem magnetic anisotropy, continued from the converged state (12 atoms, 256 k-points, 2,048-point k-mesh for the non-self-consistent bands, spin-polarised): 9.0 min on 4 vCPUs (Intel Xeon).", "Together these used 40 vCPU-minutes."]}}